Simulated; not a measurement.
{"formula": "LaSnS", "space_group": "P4/nmm", "property": "orbital make-up of the electronic states", "method": {"name": "r²SCAN+rVV10, with Löwdin's projections of the states", "program": "our DFT code", "known_error": "In our tests on 61 crystals, our DFT code and VASP agreed within 0.05 eV on a centre and 1 point on a share nine times in ten, but another choice of orbitals often changes a share by 10 to 60% of itself, and typically moves a centre by 0.1 eV, or by 0.3 for an early metal's d and 0.7 for a metal's p."}, "notes": ["Our DFT code projects the states on free atoms' orbitals, made orthogonal by Löwdin's method, and our own script averages over energy, so counts and shares are approximate.", "A shell's centre is the mean energy of the middle 80% of its filled states, over all its element's atoms, and its marks are the means around their 10% and 90% points. Its count includes its share of the bonds, so a formally empty shell has one too.", "Energies are from the Fermi level, and states are counted down to −12 eV, or −17 for La 5d, Sn 5s, Sn 5p and S 3p. A shell may have gaps between its marks, so its centre is a mean and needn't be a level. Weight in a distant band can pull a mark far out, and the centre too.", "Densities of states are of both spins, and are converged to about 5%, except beside narrow peaks and in dips. Those at the Fermi level are averaged over about 0.1 eV, so beside a steep edge they take in its tail.", "The rest of the states lies in shells that aren't named, such as most elements' outer s, or in no orbital, as between the atoms. Most metals' empty p shells aren't projected on, so their neighbours' counts and shares take in part of that weight.", "The d shell of La is wide enough to take in part of the neighbours' states, so its weight in the filled states and at the Fermi level can be too high.", "The f shell of La is empty in the free atom, so its count is mixed in from other states, and its weight in the filled states and at the Fermi level depends much on the projection.", "These states are calculated without spin–orbit coupling, which would split Sn 5p."], "structure": {"origin_choice": 2, "cell": {"a": 4.117, "c": 9.374}, "sites": [["La", "2c", 0.25, 0.25, 0.313], ["Sn", "2a", 0.75, 0.25, 0], ["S", "2c", 0.25, 0.25, 0.6254]], "relaxed_in": "r²SCAN+rVV10", "starting_structure": "a calculated one from the Alexandria database"}, "values": {"filled_shells": {"La 5d": {"electrons_per_atom": 1.9, "centre_eV": null, "lower_mark_eV": null, "upper_mark_eV": -0.4}, "La 4f": {"electrons_per_atom": 0.2, "centre_eV": -2.15, "lower_mark_eV": -3.8, "upper_mark_eV": -0.3}, "Sn 5s": {"electrons_per_atom": 1.4, "centre_eV": -7.03, "lower_mark_eV": -9.7, "upper_mark_eV": -2.9}, "Sn 5p": {"electrons_per_atom": 2.7, "centre_eV": null, "lower_mark_eV": null, "upper_mark_eV": -0.4}, "S 3p": {"electrons_per_atom": 4.6, "centre_eV": -3.28, "lower_mark_eV": -4.2, "upper_mark_eV": -2.2}}, "states_at_the_fermi_level_per_eV_per_atom": 0.47, "mean_states_per_eV_per_atom_in_ranges_from_the_fermi_level": {"−1.5 to 0 eV": 0.46, "−0.3 to 0 eV": 0.39, "0 to 0.3 eV": 0.46, "0 to 1.5 eV": 0.26}, "shares_at_the_fermi_level_percent": {"La 5d": 44, "Sn 5p": 42, "La 4f": 5, "S 3p": 3, "Sn 5s": 3, "the rest": 3}, "states_at_the_fermi_level_per_eV_per_atom_of_its_element": {"La 5d": 0.62, "La 4f": 0.076, "Sn 5s": 0.041, "Sn 5p": 0.6, "S 3p": 0.048}}, "ground_state": {"method": "r²SCAN+rVV10", "program": "our DFT code", "energy_above_hull_meV_per_atom": 18, "magnetic_order": "none"}, "notes_on_the_results": {"notes": ["Part of La 5d lies far down, among the s bands, which pull its lower mark down to −9.8 eV, and can pull its centre too, which comes out at −3.26 eV, so neither is given as a value.", "Part of Sn 5p lies far down, among the s bands, which pull its lower mark down to −7.3 eV, and can pull its centre too, which comes out at −2.38 eV, so neither is given as a value.", "Within 1.5 eV of the Fermi level the density of states, per eV and atom and averaged over about 0.1 eV, is highest (0.70) at −0.70 eV. It stays above half of that from −1.18 to +0.28 eV. Within 1.5 eV of the Fermi level it is lowest (0.15) at +0.55 eV."]}, "run_times": {"this_property": ["Our DFT code, r²SCAN+rVV10 single point with density of states (6 atoms, 324 k-points, 1,792-point k-mesh for the density of states): 11 s on 16 vCPUs (AMD EPYC)."]}}